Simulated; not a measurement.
{"formula": "Cu2MgSnS4", "space_group": "I-42m", "property": "dielectric response", "method": {"name": "r²SCAN perturbation theory, at 0 K", "program": "dft"}, "notes": ["In our tests on crystals that have gaps under 1.5 eV and no Pb or Bi, the electronic permittivity was up to 40% off.", "Our six compounds of Cu had electronic permittivities 15 to 38% too high.", "The indices and the reflectance, at normal incidence, hold well below the gap and above the vibrations, and the polarisability is by Clausius and Mossotti's relation. A single permittivity is a mean over directions, and the single index and the reflectance follow from the mean electronic permittivity. The principal indices are listed lowest first, and the birefringence is their spread.", "Tensors have x along a and y in the plane of a and b, and a Born tensor is that of the atom at its site's listed position, with a row for each direction of the field.", "The listed frequencies are harmonic, at Γ and transverse, with each degenerate set given once. Stability away from Γ wasn't calculated.", "The static permittivity is for a cell that keeps its shape, so it leaves out any part from a piezoelectric strain.", "The values leave out spin–orbit coupling.", "The remaining notes are on the crystal's structure and ground state.", "r²SCAN puts Cu's and Ag's filled d levels too high, so such a compound's gap is typically 0.6 to 1.1 eV too narrow, and can close."], "caution": "Some of these results are doubtful; see the notes after them.", "values": {"static_permittivity": 10.0, "electronic_permittivity": 7.72, "ionic_permittivity": 2.29, "refractive_index": 2.78, "principal_refractive_indices": [2.718, 2.718, 2.897], "birefringence": 0.179, "reflectance_below_the_gap": 0.222, "electronic_polarisability_Å3_per_formula_unit": 27.2, "static_permittivity_tensor": [[9.93, 0, 0], [0, 9.93, 0], [0, 0, 10.2]], "electronic_permittivity_tensor": [[7.39, 0, 0], [0, 7.39, 0], [0, 0, 8.39]], "born_charges_e": [{"site": "Cu", "mean": 0.78, "tensor": [[0.84, -0.31, 0], [0.31, 0.84, 0], [0, 0, 0.65]]}, {"site": "Mg", "mean": 2.02, "tensor": [[2.24, 0, 0], [0, 2.24, 0], [0, 0, 1.58]]}, {"site": "Sn", "mean": 3.09, "tensor": [[2.88, 0, 0], [0, 2.88, 0], [0, 0, 3.5]]}, {"site": "S", "mean": -1.66, "tensor": [[-1.7, -0.54, -0.09], [-0.54, -1.7, -0.09], [0.34, 0.34, -1.6]]}], "infrared_active_frequencies_cm-1": [76, 103, 113, 150, 185, 235, 326, 330, 337, 367], "permittivity_that_each_adds": [0.08, 0.0, 0.01, 0.09, 0.1, 0.61, 0.13, 0.48, 0.77, 0.02], "other_optical_frequencies_cm-1": [76, 272, 283, 284, 316], "highest_polar_longitudinal_frequency_cm-1": 370}, "structure": {"cell": {"a": 5.523, "c": 10.813}, "sites": [["Cu", "4d", 0, 0.5, 0.25], ["Mg", "2a", 0, 0, 0], ["Sn", "2b", 0, 0, 0.5], ["S", "8i", 0.2484, 0.2484, 0.3641]], "relaxed_in": "r²SCAN", "starting_structure": "a calculated one, made by putting other elements into a structure from the Materials Project or the Crystallography Open Database and relaxing it with the learned potential PET-OMat"}, "ground_state": {"method": "r²SCAN", "program": "dft", "energy_above_hull_meV_per_atom": 19, "magnetic_order": "none"}, "notes_on_the_results": {"notes": ["The k-mesh may be coarse for the vibrations. It wasn't refined further, since a small error in their forces would change the static permittivity by under 4%.", "The least direct gap is only 0.62 eV in r²SCAN, whose gaps are usually too narrow, so the electronic permittivity and the figures that follow from it may be too large. In our tests r²SCAN's ε∞ was 7% above measurement in GaAs, but 29% in Cu₂O, whose band edge has d states.", "Of the 2.29 that the ions add to the mean permittivity, 0.77 comes from the vibration at 337 cm⁻¹ (kinetic energy 73% S, 16% Mg and 11% Sn), 0.61 from that at 235 cm⁻¹ (75% S and 22% Cu) and 0.48 from that at 330 cm⁻¹ (61% S, 22% Sn and 17% Mg). The polar vibrations' mean frequency, weighted by what each adds and taken over inverse squares, is 268 cm⁻¹. That leaves out those under 150 cm⁻¹, which together add only 0.09.", "The lowest optical vibration's kinetic energy is 46% Cu, 29% Sn and 18% S, and the highest one's 59% S and 40% Mg."], "on_the_method": {"known_error": "In our tests against measurements, in r²SCAN, electronic permittivities over 5, in transition metals' compounds, were typically 16% too high (12 crystals), and static ones under 20 in those compounds were 13% off (10, mostly measured at room temperature)."}}, "run_times": {"this_property": ["r²SCAN DFPT Γ-point phonons, permittivity and Born charges with their ground state (8 atoms, 245 k-points, 980-point k-mesh for the density and further k-points of its own for the field's response): 80 s on 16 vCPUs (AMD EPYC)."]}}